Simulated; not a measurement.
{"property": "adsorption energy", "adsorbate": "W(CO)6", "adsorbate_name": "hexacarbonyltungsten", "adsorbate_formula": "C6O6W", "surface": "bare monoclinic HfO₂(001)", "series": ["Adsorption of compounds of W on bare monoclinic HfO₂(001), changing the ligands", "Adsorption of W(CO)6 on monoclinic HfO₂(001), changing how the surface is ended"], "definition": "The energy of the slab with one adsorbate, less those of the relaxed clean slab and the free adsorbate, so that a negative one means binding. It has no zero-point, thermal or spin–orbit term.", "method": "Plane-wave PAW DFT, with a dipole correction and Gaussian smearing of 0.01 eV, extrapolated to none. r²SCAN+rVV10 relaxed the slabs at a cutoff of 570 eV with the Γ point. rev-vdW-DF2, RPBE-D3, HSE06-D3 and ωB97M-V are self-consistent single points on those structures, at 510 eV (570 for ωB97M-V). D3 is the dftd3 library's, with zero damping for RPBE and Becke–Johnson damping for HSE06. The free adsorbate is in a box, at Γ, relaxed from a conformer that the learned potential OrbMol chose. The DFT code's cutoffs are the middle of a smooth edge, and its single points have its search for lower electronic states. The slab's runs have no spin, and that with the adsorbate was tested for a magnetic state.", "slab": "The slab was cut from the bulk crystal, with 4 trilayers, of which the lowest is held. Its back is bare and relaxed. Its cell has 64 O and 32 Hf, and one adsorbate on one side, which is 0.95 per nm².", "search": "The learned potential PET-MAD with D3 and another learned potential proposed poses from 240 starts and 64 further moves. DFT took a few steps in 10 trials, and went on to relax 2. The search was for the whole molecule, and didn't look for its reactions, whose products may lie much lower. Starts were put in contact, so a barrier may lie between the gas and a structure here.", "known_errors": "Against 25 measured energies of small molecules on bare MgO, TiO₂ and ZnO, r²SCAN+rVV10 passed our check. It missed them by 0.12 eV on average (20% of their mean), always binding too strongly, and changes between like cases by 0.08 eV (23%). The other methods' errors in the energies were 9% in rev-vdW-DF2, 17% in RPBE-D3, 24% in HSE06-D3 and 19% in ωB97M-V. None of those adsorbates had W, so this case counts as unchecked. In 76 adsorptions of molecules on silicon and, less often, its oxide and nitride, mostly weak ones, the mean differences from our values corrected to CCSD(T) were 8% (0.05 eV) for r²SCAN+rVV10, 10% for rev-vdW-DF2, 12% for ωB97M-V, 15% for RPBE-D3 and 17% for HSE06-D3. In 70 random cases, two searches that were at least as thorough as this one differed by over 0.05 eV in five (by up to 1.2 eV, or about 50%), and in a sixth only one of them found a minimum with the molecule whole. So a lower structure is missed in a few per cent or more. In 25 cases, 1.3 to 2 times the area moved the energy by 0.02 eV on average (1%), and 0.19 at most. In 27 cases on nine crystalline faces, a slab half as thick again moved it by 0.01 eV on average (1%) and 0.08 at most, but on rutile TiO₂(110) the thickness moved it by up to 0.3 eV (12%).", "notes": ["The energies here count from a higher, metastable form."], "adsorption_energy_eV": {"r²SCAN+rVV10": -2.34, "rev-vdW-DF2": -1.75, "RPBE-D3": -1.29, "HSE06-D3": -2.59, "ωB97M-V": -2.23}, "agreement": "The 5 functionals agree on the sign. They span 1.30 eV, or 56% of r²SCAN+rVV10's value.", "in_r²SCAN+rVV10": {"geometry": {"about": "A bond here is a distance within 0.4 Å of the sum of two covalent radii, or 0.3 Å with H.", "binding": "1 of its O is bonded to 2 Hf of the surface; 1 of its O is bonded to 1 Hf of the surface; 1 of its C is bonded to 1 O of the surface. Within the slab 2 Hf–O bonds opened and 1 Hf–O bond formed.", "bonds_to_the_surface": {"adsorbate O (which had bonds to 1 C) to surface Hf (which had bonds to 6 O)": {"ang": [2.09], "bond_index_ICOBI": [0.55]}, "adsorbate O (which had bonds to 1 C) to surface Hf (which had bonds to 5 O)": {"ang": [2.21, 2.34], "bond_index_ICOBI": [0.38, 0.29]}, "adsorbate C (which had bonds to 1 O and 1 W) to surface O (which had bonds to 2 Hf)": {"ang": [1.27], "bond_index_ICOBI": [1.4]}}, "height_of_its_lowest_O_over_the_outermost_O_ang": -0.17, "its_most_changed_bonds_free_and_adsorbed_ang": {"C–O": [[1.142, 1.369], [1.142, 1.2], [1.142, 1.137], [1.142, 1.144]], "W–C": [[2.048, 2.183], [2.048, 1.936], [2.048, 2.087], [2.048, 2.058]]}, "angles_free_and_adsorbed_deg": {"at its bonded C": [[179.9], [120.1]]}, "largest_move_in_the_slab_but_for_H_ang": {"O": 1.52}, "shortest_distance_to_its_periodic_images_ang": 4.05}, "parts_of_the_energy_eV": {"straining_the_slab": 4.26, "straining_the_adsorbate": 3.46, "between_its_periodic_images_without_the_slab": -0.01, "joining_the_two_in_those_shapes": -10.05}, "rVV10's_term_within_the_whole_eV": -0.59, "bader_charges_e": {"net_on_the_adsorbate's_atoms": -0.14, "at_its_closest_bonds_before_and_after": {"surface Hf (which had bonds to 6 O)": [2.67, 2.7], "adsorbate C (which had bonds to 1 O and 1 W)": [0.9, 1.16], "surface O (which had bonds to 2 Hf)": [-1.32, -1.31], "adsorbate O (which had bonds to 1 C)": [-1.17, -1.32]}}, "dipole_of_the_free_adsorbate_debye": 0.0, "shift_of_the_vacuum_level_on_adsorption_eV": 0.4, "other_relaxed_structures": [{"binding": "2 of its O are each bonded to 1 Hf of the surface; 1 of its C is bonded to 1 O of the surface. Within the slab 2 Hf–O bonds opened and 2 Hf–O bonds formed.", "closest_bonds": ["adsorbate O (which had bonds to 1 C) to surface Hf (which had bonds to 5 O), 2.07 Å", "adsorbate O (which had bonds to 1 C) to surface Hf (which had bonds to 5 O), 2.21 Å"], "energy_from_the_same_zero_eV": -2.34}], "structure": {"about": "In Å, from the slab's nearest atom, with z along the outward normal.", "cell_ang": [[10.179, 0.0, 0.0], [0.0, 10.368, 0.0], [0.0, 0.0, 31.0]], "adsorbate": ["W 2.06 -0.32 2.33", "C 3.72 -0.14 1.34", "O 4.54 0.01 0.48", "C 2.85 -0.28 4.22", "O 3.30 -0.25 5.27", "C 2.23 -2.37 2.36", "O 2.35 -3.50 2.43", "C 1.88 1.73 2.41", "O 1.77 2.86 2.46", "C 1.20 -0.27 0.33", "O 1.98 -0.52 -0.77", "C 0.06 -0.48 2.88", "O -1.06 -0.57 3.10"], "nearest_atoms_of_the_slab": ["O 0.00 0.00 0.00", "Hf 2.19 -2.25 -1.91", "Hf 3.79 0.80 -1.45", "O 3.65 -0.92 -2.71", "O 2.77 2.17 -0.57", "O 7.26 -0.52 -0.79", "O 1.26 -1.28 -3.65", "O 3.09 -3.49 -0.65", "Hf -1.43 0.71 -1.33", "O 5.28 1.93 -2.15", "O 2.93 1.63 -3.19", "O 0.16 1.95 -2.20", "O 0.46 -3.19 -2.23", "Hf 2.32 0.14 -4.51", "O 0.60 4.59 -0.80"]}}, "orbital_levels_from_the_vacuum_eV": {"about": "A thin slab's edges differ from a thick crystal's, and may be those of either face. An empty level within 1.2 eV of the vacuum is left out.", "r²SCAN+rVV10": {"clean_slab_over_the_whole_zone": {"highest_filled": -7.39, "lowest_empty": -3.16}, "free_adsorbate": {"highest_filled": -6.6, "lowest_empty": -2.74}, "with_the_adsorbate_on_the_mesh": {"highest_filled": -6.4, "lowest_empty": -3.55, "shares_of_those_on_the_adsorbate": [0.96, 0.0]}}, "HSE06": {"clean_slab_over_the_whole_zone": {"highest_filled": -8.09, "lowest_empty": -2.76}, "free_adsorbate": {"highest_filled": -6.92, "lowest_empty": -2.38}, "with_the_adsorbate_on_the_mesh": {"highest_filled": -6.7, "lowest_empty": -3.21, "shares_of_those_on_the_adsorbate": [0.96, 0.0]}}}, "runs_below": "They are those on the slab with its adsorbate, and any that ran out of memory. The references' had like inputs, and are left out with their warnings. The first steps were stopped after six on purpose, which the DFT code can call a failure.", "run_times": ["relaxations with a learned potential, and not DFT (109 atoms): 52 s on one shared H100.", "search for poses with the learned potential PET-MAD-S 1.6.0 and D3 (109 atoms): 1,817 s on 16 vCPUs (AMD EPYC).", "r²SCAN+rVV10 first steps from several poses in the DFT code, 3 runs (109 atoms): 588 to 633 s each on 8 vCPUs (Intel Xeon).", "r²SCAN+rVV10 relaxation, 2 runs (109 atoms): 453 to 544 s each on 8 vCPUs (Intel Xeon).", "r²SCAN+rVV10 single point, 2 runs (109 atoms): 260 to 489 s each on 8 vCPUs (AMD EPYC, Intel Xeon).", "rev-vdW-DF2 and RPBE single points (109 atoms): 66 s on 8 vCPUs (Intel Xeon).", "HSE06 single point (109 atoms): 793 s on 8 vCPUs (AMD EPYC).", "ωB97M-V single point (109 atoms): 3,116 s on 8 vCPUs (Intel Xeon)."]}